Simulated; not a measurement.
{"formula": "Ag3(PO4)2", "space_group": "P1", "property": "a calculation that gave no result", "of": {"calculation": "a fit to the energies of spin orders", "settings": {"transition": "Néel"}}, "method": {"name": "a fit to the energies of spin orders, for the crystal as relaxed in r²SCAN", "program": "The DFT code for the ground state"}, "notes": ["The remaining notes are on the crystal's structure and ground state.", "r²SCAN can choose the wrong magnetic order, or give one to a crystal that really has none."], "caution": "The crystal's structure or ground state is in some doubt; see the notes after the results.", "structure": {"cell": {"a": 5.703, "b": 5.78, "c": 5.816, "alpha": 85.1, "beta": 83.94, "gamma": 84.74}, "sites": [["Ag", "1a", 0, 0, 0], ["Ag", "1a", 0.2454, 0.4762, 0.2244], ["Ag", "1a", 0.5534, 0.7105, 0.6893], ["P", "1a", 0.0397, 0.5059, 0.7184], ["P", "1a", 0.4972, 0.9719, 0.1852], ["O", "1a", 0.1399, 0.3511, 0.9226], ["O", "1a", 0.2566, 0.5985, 0.5587], ["O", "1a", 0.3047, 0.1059, 0.3354], ["O", "1a", 0.3547, 0.8181, 0.0328], ["O", "1a", 0.6415, 0.1354, 0.0147], ["O", "1a", 0.6655, 0.8057, 0.3203], ["O", "1a", 0.8876, 0.7202, 0.818], ["O", "1a", 0.8943, 0.3818, 0.5773]], "relaxed_in": "r²SCAN", "starting_structure": "a calculated one from the Materials Project"}, "ground_state": {"method": "r²SCAN", "program": "dft", "energy_above_hull_meV_per_atom": 92, "magnetic_order": "antiferromagnetic"}, "notes_on_the_results": {"notes": ["The calculation in r²SCAN gave no ordering temperature. The couplings were to be fitted to the energies of collinear orders. 13 runs were made, in cells of up to 52 atoms, of which 9 are left out, for moments that changed their sizes or directions. The k-meshes have 24 to 60 points. That leaves too few to fix the couplings, so there are no values. Spins that turn over or change size with their order don't follow a Heisenberg model.", "The remaining notes are on the crystal's structure and ground state.", "The crystal's relaxation began in space group R3 with 13 atoms in the primitive cell, and didn't keep that symmetry.", "Another structure of this formula, one built by analogy with a form of Cr₃P₂O₈, in space group P2_1/c, lies 70 meV per atom below the crystal.", "Without a U, the gap in r²SCAN of a compound with moments on an open d shell can be several times too narrow."]}, "run_times": {"this_calculation": ["r²SCAN single point, 13 runs (spin-polarised): from 23 s (52 atoms, 24 k-points) to 1.8 min (52 atoms, 32 k-points) on 16 vCPUs, summing to 15 min."]}}